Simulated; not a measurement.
{"formula": "Tl2SbBr5", "space_group": "C2", "property": "relaxed structure and formation energy", "method": {"name": "r²SCAN+rVV10", "program": "our DFT code"}, "notes": ["The values with spin–orbit coupling rest on a further run, with no atom moved. All the others leave it out. In our tests on six compounds, our DFT code and VASP differed by 0.01 eV per atom on average in the coupling's effect on the formation energy.", "The hull is built from a list of measured and predicted phases of these elements, in the same method. Most of those were relaxed by a learned potential and then loosely by DFT, which in a few left the potential's cell as it was.", "Without spin–orbit coupling, which lowers free atoms of Tl, Pb, Bi and Po, the cohesive energy is too high.", "A label such as Br1 counts that element's sites, in the structure's order.", "The formation energy is relative to hcp Tl, rhombohedral Sb and solid Br₂.", "Without spin–orbit coupling, the gap in r²SCAN+rVV10 of a halide of Tl or Pb is typically about 10% too narrow."], "values": {"formation_energy_eV_per_atom": -0.754, "energy_above_hull_meV_per_atom": 78, "cohesive_energy_eV_per_atom": 2.62, "band_gap_eV": 1.59, "gap_is_direct": false, "least_direct_gap_eV": 1.67, "density_g_per_cm3": 4.93, "volume_Å3_per_atom": 39.15, "magnetic_order": "none", "formation_energy_with_spin_orbit_eV_per_atom": -0.706, "band_gap_with_spin_orbit_eV": 1.51, "least_direct_gap_with_spin_orbit_eV": 1.61, "dimensions_of_bonding": 3, "is_polar": true, "nearest_neighbours_Å": {"Sb–Br": 2.62, "Tl–Br": 3.19}, "neighbours": {"Tl": "6 Br at 3.19 to 3.53 Å", "Sb": "6 Br (5 at 2.62 to 2.79 and 1 at 3.30 Å)", "Br1": "2 Sb at 2.62 and 3.30 Å and 2 Tl at 3.38 Å", "Br2": "1 Sb at 2.78 Å and 2 Tl at 3.19 and 3.32 Å", "Br3": "1 Sb at 2.79 Å and 3 Tl (2 at 3.26 and 1 at 3.53 Å)"}, "lowest_mixture_of_other_formulas": [{"formula": "Tl3Sb2Br9", "space_group": "P2_1/c", "share_of_atoms": 0.583, "formation_energy_eV_per_atom": -0.811, "structure_is_by_analogy": true}, {"formula": "Tl3SbBr6", "space_group": "P4_2/m", "share_of_atoms": 0.417, "formation_energy_eV_per_atom": -0.855, "structure_is_by_analogy": true}], "energy_above_that_mixture_meV_per_atom": 75}, "structure": {"cell": {"a": 12.837, "b": 5.915, "c": 9.312, "beta": 117.64}, "sites": [["Tl", "4c", 0.2157, 0, 0.7204], ["Sb", "2a", 0, -0.0041, 0], ["Br", "2a", 0, 0.4385, 0], ["Br", "4c", 0.0455, 0.9948, 0.3221], ["Br", "4c", 0.2433, 0.0004, 0.1153]], "relaxed_in": "r²SCAN+rVV10", "before_relaxation": {"source": "a calculated one from the Alexandria database", "space_group": "C2", "cell": {"a": 14.343, "b": 6.255, "c": 9.474, "beta": 121.38}, "sites": [["Tl", "4c", 0.1992, 0, 0.7419], ["Sb", "2a", 0, 0.0138, 0], ["Br", "2a", 0, 0.4319, 0], ["Br", "4c", 0.0461, 0.9958, 0.326], ["Br", "4c", 0.2267, 0.0009, 0.1219]]}}, "notes_on_the_results": {"notes": ["DFT reaches this structure both by itself and after a learned potential has taken the relaxation's first steps. No distortion of lower symmetry was looked for, except any that an order of spins or orbitals brings, so the crystal may be unstable against one.", "Through its 6 Br, Tl shares edges with 3 Tl and 3 Sb, and corners with 3 Tl (Tl–Br–Tl 130 to 168°) and 1 Sb. Through its 6 Br, Sb shares edges with 6 Tl, and corners with 2 Tl and 2 Sb (Sb–Br–Sb 180°).", "The crystal lies 78 meV per atom above another structure of this formula, one built by analogy with a form of Tl₂PuBr₅, in space group Pnma. That structure has a formation energy of −0.832 eV per atom and 31.8 Å³ per atom, and is listed with 32 atoms in its primitive cell. On its own mesh of k-points, that structure's gap is 2.3 eV in r²SCAN+rVV10.", "No moments survive from a start with parallel spins.", "The band gap is indirect, from a point near k = (0.17, 0.42, −0.54) to the zone-boundary point k = (0.5, 0.5, 0). The least direct gap lies at the zone-boundary point k = (0.5, 0.5, −0.5). Here k is in the reciprocal axes of the conventional cell."], "on_the_method": {"known_error": "On compounds with a large volume per atom in our tests, it missed measured formation enthalpies by 0.06 eV per atom and volumes by 1.7% on average. Its competing phases and elements may have used any of our builds. Put on one zero, their energies agreed within 0.13 meV per atom in nine of ten, but about one magnetic run in fifty ended in another state."}}, "run_times": {"relaxation_and_ground_state": ["The learned potential PET-MAD, first guess at the structure, which DFT may not use (8 atoms): 10 s on 4 vCPUs (AMD EPYC).", "Our DFT code, r²SCAN+rVV10 single point, 3 runs (8 atoms): from 4 s (24 k-points) to 12 s (30 k-points, spin-polarised) on 4 vCPUs (AMD EPYC), summing to 25 s.", "Our DFT code, r²SCAN+rVV10 relaxation, 3 runs (8 atoms): from 10 s (24 k-points, 8 steps) to 17 s (30 k-points, 10 steps) on 4 vCPUs (AMD EPYC), summing to 38 s.", "Our DFT code, r²SCAN+rVV10 relaxation (8 atoms, 162 k-points, 9 steps): 17 s on 16 vCPUs (AMD EPYC).", "Our DFT code, r²SCAN+rVV10 single point with band energies (8 atoms, 30 k-points, bands at 79 k-points): 6 s on 16 vCPUs (AMD EPYC).", "Our DFT code, r²SCAN+rVV10 single point with band energies (8 atoms, 30 k-points, bands at 31 k-points): 7 s on 4 vCPUs (AMD EPYC).", "Our DFT code, r²SCAN+rVV10+SOC single point with band energies (8 atoms, 24 k-points, bands at 11 k-points): 6 s on 16 vCPUs (AMD EPYC).", "Together these used 13 vCPU-minutes."]}}